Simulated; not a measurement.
{"formula": "IrAs3", "space_group": "Im-3", "property": "the elastic constants, and the bulk, shear and Young's moduli, in HSE06+D3", "method": {"name": "small strains in HSE06, starting from the crystal as relaxed in HSE06+D3", "program": "dft", "run_in": "HSE06+D3", "as_run": ["The DFT code strained the relaxed crystal in HSE06+D3. Its stresses are corrected for a coarse k-mesh by runs of r²SCAN+rVV10."], "in_general": "The crystal is relaxed in HSE06, with D3 dispersion if its ground state is in HSE06+D3 or has layers, chains or molecules, and strained slightly along each independent direction, in its magnetic order. Each cell's atoms are relaxed on a coarse k-mesh, and r²SCAN's change of stress on a fine one corrects for that, except in magnetic, correlated or nearly gapless insulators. The moduli are Hill's means at 0 K. The DFT code relaxes the crystal and each strained cell's atoms, and gives the stresses. Our own scripts combine them and fit the constants.", "caveats": ["Those differ slightly, which adds to the error of any difference between the runs, and can by itself fail a check."]}, "notes": ["The DFT code strained the relaxed crystal in HSE06+D3. Its stresses are corrected for a coarse k-mesh by runs of r²SCAN+rVV10."], "structure": {"cell": {"a": 8.383}, "sites": [["Ir", "8c", 0.25, 0.25, 0.25], ["As", "24g", 0, 0.1448, 0.3488]], "relaxed_in": "HSE06+D3", "starting_structure": "a measured one from the Crystallography Open Database"}, "values": {"bulk_modulus_in_HSE06+D3_in_GPa": 166, "shear_modulus_in_HSE06+D3_in_GPa": 106, "Young's_modulus_in_HSE06+D3_in_GPa": 263}, "notes_on_the_results": {"notes": ["Elastic constants in GPa (atoms relaxed under strains of about 1%): C₁₁ = 320, C₁₂ = 88.8, C₄₄ = 101.", "A polycrystal, by Hill's mean: bulk modulus 166 GPa, shear modulus 106 GPa, Young's modulus 263 GPa, Poisson's ratio 0.24.", "Held at the hybrid's lattice and not its own, and with its atoms relaxed, r²SCAN+rVV10 gives a bulk modulus of 177 GPa and a shear modulus of 104 GPa."]}, "run_times": {"this_calculation": ["r²SCAN+rVV10 relaxation in a fixed cell for the elastic constants, 3 runs (16 atoms, 8×8×8 k-mesh): from 37 s (3 steps) to 1.9 min (4 steps) on 16 vCPUs, summing to 3.9 min.", "HSE06+D3 relaxation in a fixed cell for the elastic constants, 2 runs (16 atoms, 2×2×2 k-mesh, 4 steps): 12 to 15 s each on 16 vCPUs (AMD EPYC).", "r²SCAN+rVV10 single point for the elastic constants, 2 runs (16 atoms, 2×2×2 k-mesh): 11 s each on 4 vCPUs (Intel Xeon).", "r²SCAN+rVV10 single point for the elastic constants, 2 runs (16 atoms, 8×8×8 k-mesh): 20 to 33 s each on 16 vCPUs.", "Together these used 85 vCPU-minutes."]}}